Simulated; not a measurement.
{"formula": "Mg2BeBr6", "space_group": "C2/c", "property": "effective masses", "method": {"name": "r²SCAN+rVV10 without spin–orbit coupling or phonons, as the bare bands' conductivity masses, averaged over each edge's carriers at 300 K", "program": "The DFT code and BoltzTraP2 26.3.1", "known_error": "We have no test on bands as narrow as its holes', whose masses depend strongly on the functional, and whose real carriers often hop as small polarons, while in our tests the electrons' masses of 12 semiconductors were 8% off HSE06's."}, "notes": ["A carrier's mass is the harmonic mean over directions.", "The distance to the next band is the least at one k-point, among the states within 0.1 eV of the edge.", "Coordinates of k are in the reciprocal axes of the conventional cell.", "The remaining notes are on the crystal's structure and ground state.", "The gap of a halide in r²SCAN+rVV10 is typically 25 to 35% too narrow, by our tests."], "caution": "Some of these results are doubtful; see the notes after them.", "structure": {"cell": {"a": 13.627, "b": 14.027, "c": 6.326, "beta": 118.56}, "sites": [["Mg", "8f", 0.2088, 0.0892, 0.4043], ["Be", "4e", 0, 0.3123, 0.25], ["Br", "8f", 0.1013, 0.4003, 0.5683], ["Br", "8f", 0.1102, 0.2329, 0.1504], ["Br", "8f", 0.1498, 0.0748, 0.7204]], "relaxed_in": "r²SCAN+rVV10", "starting_structure": "a calculated one from the Alexandria database"}, "values": {"electron_mass_mₑ": 0.37, "electron_masses_by_direction_mₑ": {"at 4° from c": 0.38, "across that direction": 0.36}, "electron_density_of_states_mass_mₑ": 0.36, "effective_density_of_conduction_states_at_300_K_per_cm3": 5.4e+18, "conduction_bottom_at": "Γ", "distance_to_the_next_conduction_band_eV": 0.89, "hole_mass_mₑ": 4.1, "hole_masses_by_direction_mₑ": {"at 11° from a": 2.6, "along b": 4.1, "at 11° from the normal to the ab plane": 9.4}, "hole_density_of_states_mass_mₑ": 5.1, "effective_density_of_valence_states_at_300_K_per_cm3": 2.9e+20, "valence_top_at": "near k = (0.74, 0, −0.45)", "distance_to_the_next_valence_band_eV": 0.0}, "ground_state": {"method": "r²SCAN+rVV10", "program": "dft", "energy_above_hull_meV_per_atom": 86, "magnetic_order": "none"}, "notes_on_the_results": {"notes": ["With spin–orbit coupling the valence top is at Γ, so the holes' masses may differ from these.", "The remaining notes are on the crystal's structure and ground state.", "The crystal's relaxation moved far from the starting structure."]}, "run_times": {"this_property": ["r²SCAN+rVV10 single point with band energies, 6 runs (18 atoms, 18 k-points): from 7 s (bands at 32 k-points) to 38 s (bands at 320 k-points) on 16 vCPUs (Intel Xeon), summing to 2.7 min.", "r²SCAN+rVV10 single point with band energies (18 atoms, 18 k-points, bands at 1 k-point): 16 s on 4 vCPUs (Intel Xeon).", "BoltzTraP2, band interpolation and Boltzmann transport (18 atoms, 8 bands, 625 irreducible k-points): 14 s on 4 vCPUs (Intel Xeon).", "Together these used 45 vCPU-minutes."]}}